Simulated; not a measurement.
{"formula": "CaMgSiO4", "space_group": "Pnma", "property": "the elastic constants, and the bulk, shear and Young's moduli", "method": {"name": "small strains, starting from the crystal as relaxed in vdW-DF3-opt2", "program": "VASP 6.6.1", "run_in": "vdW-DF3-opt2", "as_run": ["VASP strained the relaxed crystal, in vdW-DF3-opt2."], "in_general": "The cell is strained slightly along each independent direction, its atoms are relaxed, and the elastic constants are read from the stresses, in the ground state's own method and magnetic order. The moduli are Hill's means for a dense polycrystal at 0 K. They say how a perfect crystal gives at first, and nothing of when it yields or breaks. Our DFT code, VASP or ABINIT gives the forces and stresses, and our own scripts fit the constants to them. Outside our DFT code they also relax the atoms, and they correct VASP's stress for its cutoff."}, "notes": ["VASP strained the relaxed crystal, in vdW-DF3-opt2."], "structure": {"cell": {"a": 11.077, "b": 6.368, "c": 4.836}, "sites": [["Ca", "4c", 0.2237, 0.25, 0.4787], ["Mg", "4a", 0, 0, 0], ["Si", "4c", 0.4187, 0.25, 0.9125], ["O", "4c", 0.0523, 0.25, 0.7472], ["O", "4c", 0.4224, 0.25, 0.2493], ["O", "8d", 0.1479, 0.5436, 0.2721]], "relaxed_in": "vdW-DF3-opt2", "starting_structure": "a measured one from the Crystallography Open Database"}, "values": {"bulk_modulus_in_GPa": 107, "shear_modulus_in_GPa": 57, "Young's_modulus_in_GPa": 145}, "notes_on_the_results": {"notes": ["Elastic constants in GPa (atoms relaxed under strains of about 1%, x along a and y in the plane of a and b): C₁₁ = 151, C₁₂ = 77.2, C₁₃ = 60.4, C₂₂ = 182, C₂₃ = 71.7, C₃₃ = 224, C₄₄ = 61.4, C₅₅ = 61.7, C₆₆ = 49.9.", "A polycrystal, by Hill's mean: bulk modulus 107 GPa, shear modulus 56.8 GPa, Young's modulus 145 GPa, Poisson's ratio 0.27."]}, "run_times": {"this_calculation": ["The learned potential PET-OMat, finite-difference Hessian to precondition DFT's relaxation, 7 runs (28 atoms): 9 to 12 s each on 4 vCPUs (Intel Xeon), summing to 75 s.", "VASP, vdW-DF3-opt2 relaxation in a fixed cell for the elastic constants, 7 runs (28 atoms, 60 k-points): from 3.8 min (2 steps) to 8.5 min (3 steps) on 32 vCPUs (AMD EPYC), summing to 50 min.", "Together these used 26 vCPU-hours."]}}